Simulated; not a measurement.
{"formula": "Na6WN4", "space_group": "P6_3mc", "property": "refractive index and optical absorption", "method": {"name": "r²SCAN by independent particles, moved to HSE06's gap, without excitons, local fields, phonons or spin–orbit coupling", "program": "dft", "known_error": "In our tests on 54 crystals with direct gaps over 1.2 eV, it missed the refractive index measured below the gap by 3% on average, while Abbe numbers were about a quarter too high, and absorption near the edge was often only half the measured."}, "notes": ["If p, d or f levels of W form a band edge, spin–orbit coupling mixes them, which can brighten a weak or forbidden transition, though not one that parity forbids, and can shrink the spread between polarisations.", "The onsets share the error of HSE06's gap. In our tests on 150 semiconductors to which it gave 1 to 4 eV, HSE06 missed the measured gap by 0.3 eV on average, and was up to about 1 eV too narrow in ionic ones.", "The remaining notes are on the crystal's structure and ground state.", "The gap in r²SCAN is typically 20 to 30% too narrow, by our tests."], "values": {"refractive_index_at_long_wavelengths": 2.04, "electronic_permittivity": 4.16, "refractive_index_at_589_nm": 2.13, "refractive_index_at_589_nm_by_polarisation": {"across c": 2.15, "along c": 2.1}, "birefringence_at_long_wavelengths": 0.034, "birefringence_at_589_nm": 0.046, "abbe_number": null, "onset_of_direct_absorption_at_1_per_μm_eV": 3.01, "onset_above_band_gap_eV": 0.32, "onset_of_direct_absorption_at_10_per_μm_eV": 4.05, "direct_absorption_at_589_nm_per_μm": 0, "efficiency_of_an_ideal_solar_cell_0.5_μm_thick_by_direct_absorption_percent": 4.3}, "structure": {"cell": {"a": 7.819, "c": 6.09}, "sites": [["Na", "6c", 0.1413, 0.8587, 0], ["Na", "6c", 0.4594, 0.5406, 0.3095], ["W", "2b", "1/3", "2/3", 0.7163], ["N", "2b", "1/3", "2/3", 0.0239], ["N", "6c", 0.2011, 0.7989, 0.6145]], "relaxed_in": "r²SCAN", "starting_structure": "a guess, made by putting other elements into another crystal's structure, and relaxing or resizing it with learned potentials"}, "ground_state": {"method": "r²SCAN", "program": "dft", "energy_above_hull_meV_per_atom": 0, "magnetic_order": "none"}, "notes_on_the_results": {"notes": ["Every transition is moved up by 0.58 eV, which makes the least direct gap 2.68 eV, as in HSE06. That is also its band gap.", "The transition across r²SCAN's least direct gap, at Γ, is forbidden or nearly so: its Kane energy 2|p|²/m is under 0.01 eV. The first transition at that point whose mean Kane energy is 1 eV or more lies 2.13 eV higher.", "Direct absorption that is under 1 per μm, but can still matter in a thick piece, begins at the least direct gap of 2.68 eV.", "Some polarisation reaches 1 per μm at 2.90 eV, and at 3.08 eV all of them do, a spread of 0.18 eV. By axis, it is first reached at 3.08 eV across c and 2.90 eV along c.", "Up to 10 eV, the mean ε₂, smoothed by 0.1 eV, has peaks of 5.8 at 4.9 eV, 5.8 at 6.4 eV, 5.7 at 7.3 eV and 4.8 at 8.5 eV.", "The mean index rises by 0.0827 from 656 to 486 nm, for an Abbe number of 13.7, which doesn't count, since the crystal absorbs at or near those wavelengths.", "Sunlight (AM1.5G) offers 4.2 mA/cm² above the band gap of 2.68 eV, of which a film 500 nm thick on a mirror, with no reflection at its front, absorbs 2.0. With only the radiative loss of a perfect absorber with that gap, a film's efficiency would be 4.3%."]}, "run_times": {"this_property": ["HSE06 single point with band energies (22 atoms, 36 k-points, bands at 3 k-points): 32 s on 16 vCPUs (AMD EPYC).", "r²SCAN single point with independent-particle optics (22 atoms, 80 k-points, 167 bands, k·p interpolation between the k-points): 39 s on 4 vCPUs (AMD EPYC).", "r²SCAN single point with independent-particle optics (22 atoms, 80 k-points, 1 k-point for the optics, 42 empty bands): 16 s on 4 vCPUs (AMD EPYC).", "Together these used 12 vCPU-minutes."]}}